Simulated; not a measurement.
{"formula": "C12H6Br4", "space_group": "C2/c", "property": "refractive index and optical absorption", "method": {"name": "r²SCAN+rVV10 by independent particles, moved to HSE06's gap, without excitons, local fields, phonons or spin–orbit coupling", "program": "dft", "known_error": "In our tests on three crystals of molecules or rare-gas atoms the refractive index was 6 to 9% too high, partly because their relaxed cells are denser than the measured ones."}, "notes": ["Local fields, which are strong in a molecule or a molecular ion, would lower the index most along its bonds, and can halve the birefringence.", "The onsets rest on HSE06's gap, which is too narrow in such crystals, and leave out excitons, which lower a real edge and so take back much of that error, or reverse it. In our two tests, that gap lay 0.3 and 0.4 eV above the measured edge of absorption.", "Coordinates of k are in the reciprocal axes of the conventional cell.", "The remaining notes are on the crystal's structure and ground state.", "In a crystal of molecules, the gap in r²SCAN+rVV10 was typically 35 to 45% narrower than by G₀W₀ in our tests."], "structure": {"cell": {"a": 16.639, "b": 7.196, "c": 11.096, "beta": 110.9}, "sites": [["C", "8f", 0.0073, 0.2175, 0.3195], ["C", "8f", 0.0339, 0.2274, 0.584], ["C", "8f", 0.0449, 0.2753, 0.008], ["C", "8f", 0.059, 0.2722, 0.1387], ["C", "8f", 0.0871, 0.1666, 0.4101], ["C", "8f", 0.0987, 0.1738, 0.5399], ["H", "8f", 0.0451, 0.232, 0.6861], ["H", "8f", 0.1206, 0.3138, 0.2081], ["H", "8f", 0.1389, 0.1209, 0.3796], ["Br", "8f", 0.1366, 0.3448, 0.9538], ["Br", "8f", 0.2065, 0.1065, 0.6649]], "relaxed_in": "r²SCAN+rVV10", "starting_structure": "a measured one from the Crystallography Open Database"}, "values": {"refractive_index_at_long_wavelengths": 1.89, "electronic_permittivity": 3.58, "refractive_index_at_589_nm": 1.96, "refractive_index_at_589_nm_by_polarisation": {"along b": 1.66, "along a": 2.09, "perpendicular to the ab plane": 2.09}, "birefringence_at_long_wavelengths": 0.38, "birefringence_at_589_nm": 0.431, "abbe_number": 19, "onset_of_direct_absorption_at_1_per_μm_eV": 4.05, "onset_above_band_gap_eV": 0.07, "onset_of_direct_absorption_at_10_per_μm_eV": 4.2, "direct_absorption_at_589_nm_per_μm": 0, "efficiency_of_an_ideal_solar_cell_0.5_μm_thick_by_direct_absorption_percent": 0.0}, "ground_state": {"method": "r²SCAN+rVV10", "program": "dft", "energy_above_hull_meV_per_atom": 190, "magnetic_order": "none"}, "notes_on_the_results": {"notes": ["Every transition is moved up by 0.70 eV, which makes the least direct gap 3.99 eV, as in HSE06. That is also its band gap, to within 0.02 eV.", "The transition across r²SCAN+rVV10's least direct gap, at the zone-boundary point k = (0.5, 0.5, 0), is forbidden or nearly so: its Kane energy 2|p|²/m is under 0.01 eV. The first transition at that point whose mean Kane energy is 1 eV or more lies 0.27 eV higher.", "Some polarisation reaches 1 per μm at 4.01 eV, and at 4.21 eV all of them do, a spread of 0.20 eV. The first polarisation lies at 19° from c and the last along b, 90° apart.", "Up to 11 eV, the mean ε₂, smoothed by 0.1 eV, has 5 peaks, of which the lowest in energy and the most prominent are 3.0 at 4.4 eV, 4.2 at 5.4 eV, 2.6 at 8.4 eV and 3.8 at 10.3 eV."]}, "run_times": {"this_property": ["HSE06 single point with band energies (44 atoms, 12 k-points, bands at 5 k-points): 48 s on 16 vCPUs (Intel Xeon).", "r²SCAN+rVV10 single point with independent-particle optics (44 atoms, 30 k-points, 214 bands, k·p interpolation between the k-points): 20 s on 16 vCPUs (AMD EPYC).", "r²SCAN+rVV10 single point with independent-particle optics (44 atoms, 30 k-points, 1 k-point for the optics, 69 empty bands): 44 s on 16 vCPUs (Intel Xeon).", "Together these used 30 vCPU-minutes."]}}